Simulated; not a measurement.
{"material": "amorphous SiO₂/largely crystalline HfO₂ with an oxide layer of 75% Li and 25% Dy", "family": "dipole layers between amorphous silica and largely crystalline hafnia", "design": {"dopant": "Li", "codopant": "Dy", "share": 25}, "added_cations_1e14_per_cm2": {"Dy": 1.81, "Li": 5.44}, "method": "Learned potentials made this structure. NEP89 quenched the two films, and PET-MAD relaxed them, and then, with every mass set to 25 u, melted the middle of the stack at 5000 K, held it at 3200 K for 4.5 ps, cooled it to 1400 K in 9 ps and then to 100 K, and relaxed it. r²SCAN in our DFT code at 500 eV (PAW, Γ point, dipole correction) then relaxed it for up to 12 steps, towards 0.12 eV/Å. Atoms tagged 0 stayed where the potentials put them, and those tagged 2 moved as one body. The undoped stacks' and crystalline oxides' values were calculated beforehand in our DFT code, with the same PAW files. A threshold shift is the vacuum step of a blank, which is the same stack with a layer of HfO₂, less this stack's. The learned potential is poor for open 4f shells, so it melted Y in place of Dy, and only the DFT relaxation tells the two apart. There Dy is trivalent, with its 4f electrons held in the core, so their levels are left out of the gap.", "check_against_measurements": "This method missed its check: for six elements, differences between mean shifts were 0.32 V off, where 0.25 was allowed and predicting no change gives 0.44. That supports a large change's direction, and not its size. The other quantities are unchecked. Measured with Dy alone, in other stacks: about −0.25 V from a 1 nm cap, of which an unknown share reached the interface (Van Elshocht et al., Journal of Vacuum Science and Technology B 27, 209, 2009). No measured shift was compared for Li.", "limits": "There is no silicon channel, gate metal or fixed charge, and the layer was put at the interface by hand. The potentials have no explicit long-range electrostatics. PET-MAD's energies favour large dipoles more than r²SCAN's do, so it probably exaggerates differences between layers. The slab's free faces can set its gap. The melt's height is fixed by an assumed volume for each oxide, which the added thickness mostly repeats.", "note": "This is one small glass. Its step scatters from glass to glass by 0.6 to 1.2 V, depending on the layer, so only the mean of many is a prediction. A state's shares are as our DFT code divides it among the atoms, and another division would give other shares.", "caution": "Some of these results are doubtful; see the notes after them.", "zero_of_the_shifts": "The blank only adds HfO₂ to HfO₂, which should shift nothing, yet its vacuum step lies 0.26 ± 0.05 V from that of the stack with no layer, for an unknown cause. So the zero of these shifts is unsure by about that much, and those from the blank were mostly more negative than the measured ones.", "threshold_shift_of_all_cells_V": {"mean": -0.707, "standard_error": 0.075, "cells": 128, "mean_from_the_stack_with_no_layer": -0.443}, "r2SCAN": {"vacuum_step_hafnia_less_silica_eV": 0.618, "slab_gap_eV": 3.811, "highest_filled_state_shares": {"Si": 0.0, "O": 0.95, "Hf": 0.05, "Li": 0.0, "Dy": 0.0}, "lowest_empty_state_shares": {"Si": 0.25, "O": 0.69, "Hf": 0.04, "Li": 0.02, "Dy": 0.0}, "threshold_shift_V": -2.036, "largest_force_left_eV_per_angstrom": 0.115, "dopants": {"Dy": {"effective_coordination_number": 4.88, "oxygen_bond_angstrom": 2.212, "share_of_its_oxygens_on_Si": 0.5, "share_of_its_oxygens_on_Hf": 0.7}, "Li": {"effective_coordination_number": 3.61, "oxygen_bond_angstrom": 1.982, "share_of_its_oxygens_on_Si": 0.68, "share_of_its_oxygens_on_Hf": 0.59}}, "Si_O_Si_bridges": 41, "oxygens_on_one_Si": 15, "O_O_bonds": 0}, "structure_from_the_learned_potentials": {"cell_angstrom": [10.5, 10.5, 28.0], "elements": "Si O O Si Si Si Si O O Si Si O Si O O O O O O Si O O Si O O O O Si O Si O Si O O O O O O Si O O O Si O Si O Si Si O Si O Si Si O O Si O O O O O O O Si O Si O O O O O O O O O Hf Hf Hf O O O Hf O Hf O Hf O Hf Hf Hf O O O Hf O O Hf Hf O O Hf Hf O O O Hf O O Hf O O Hf O O O O O Hf Hf O O Hf O O Hf O O Hf Hf O O O O O O O O O O O Hf O O O O O Li O Li Li O Li O Dy Li O Dy Li", "tags": "00011000001101010111011001100101111101110100111110001101111001001010101012121222221222212211211211212121112211121121212211221222211121121121112211111111111111", "positions_angstrom": [[0.76, 0.581, 5.973], [4.452, 4.374, 8.138], [8.65, 3.185, 6.862], [3.048, 1.865, 10.941], [9.389, 3.509, 10.472], [4.683, 7.5, 6.672], [5.706, 1.906, 6.065], [0.191, 9.733, 6.679], [2.17, 0.05, 5.32], [8.631, 1.666, 6.272], [6.544, 6.875, 10.739], [5.067, 7.232, 10.243], [9.533, 9.768, 7.822], [5.09, 6.816, 14.325], [4.379, 6.017, 6.059], [1.674, 0.944, 10.318], [1.183, 1.844, 6.898], [9.782, 1.984, 10.092], [4.363, 1.136, 11.638], [8.424, 9.368, 15.182], [5.341, 3.475, 5.8], [5.472, 10.223, 9.674], [7.097, 4.255, 12.268], [3.704, 10.429, 7.575], [3.813, 7.754, 8.028], [4.786, 9.125, 12.084], [7.844, 3.514, 11.009], [9.352, 4.511, 7.465], [2.787, 3.875, 6.162], [3.602, 6.279, 14.141], [4.206, 8.718, 5.682], [2.358, 0.885, 13.57], [10.265, 10.02, 9.24], [1.068, 0.921, 14.521], [8.302, 0.132, 14.141], [6.875, 0.226, 11.866], [7.197, 1.58, 5.522], [7.372, 7.909, 11.674], [3.265, 4.286, 9.316], [6.321, 5.54, 11.632], [8.646, 0.603, 7.515], [3.314, 3.549, 10.772], [1.56, 3.396, 7.109], [2.054, 3.38, 8.654], [3.608, 7.308, 9.597], [0.382, 4.757, 14.304], [9.725, 4.132, 13.378], [3.221, 8.637, 12.156], [2.795, 8.36, 10.554], [7.62, 7.162, 7.821], [9.89, 1.242, 5.279], [4.726, 0.668, 8.605], [5.387, 10.432, 11.338], [2.205, 2.057, 12.407], [8.622, 8.436, 7.818], [0.084, 0.62, 10.421], [7.351, 6.715, 9.343], [3.711, 1.632, 9.363], [7.931, 2.501, 17.42], [9.582, 4.357, 9.061], [0.354, 4.46, 6.83], [10.285, 3.995, 11.77], [4.675, 0.869, 5.345], [4.265, 4.461, 6.514], [10.005, 10.457, 11.778], [3.661, 10.243, 5.95], [2.886, 5.841, 9.608], [8.454, 5.859, 7.236], [8.341, 5.084, 13.083], [5.608, 1.663, 7.682], [5.202, 3.633, 16.952], [6.298, 7.531, 6.934], [10.094, 1.581, 19.042], [6.607, 1.594, 22.718], [4.665, 10.334, 17.231], [5.169, 1.593, 21.193], [6.234, 1.479, 17.385], [10.424, 5.088, 21.188], [6.281, 10.342, 20.906], [9.052, 5.087, 22.657], [3.755, 6.848, 20.713], [10.419, 1.592, 21.19], [9.05, 2.802, 13.953], [5.166, 8.594, 21.198], [3.753, 10.346, 20.71], [7.754, 10.341, 22.291], [9.013, 3.332, 20.705], [6.062, 8.749, 17.47], [7.757, 6.84, 22.291], [7.757, 3.337, 22.289], [2.646, 1.721, 18.377], [2.572, 6.405, 15.393], [3.795, 8.598, 22.67], [1.25, 5.144, 16.219], [7.463, 7.319, 17.891], [9.007, 6.842, 20.706], [3.145, 10.22, 18.593], [9.512, 10.274, 18.349], [1.355, 8.593, 22.718], [10.384, 5.071, 19.16], [2.504, 6.842, 22.295], [6.371, 5.404, 17.48], [6.29, 3.341, 20.897], [7.364, 10.315, 17.992], [6.965, 8.757, 15.576], [3.688, 3.448, 18.357], [1.04, 3.34, 20.898], [6.612, 5.089, 22.718], [9.319, 3.406, 18.532], [4.9, 8.595, 19.148], [3.62, 1.404, 14.455], [2.506, 3.34, 22.292], [5.151, 1.902, 19.016], [5.003, 6.943, 17.151], [1.033, 6.842, 20.905], [2.802, 3.391, 16.216], [1.031, 10.343, 20.904], [9.271, 6.647, 18.53], [2.502, 10.344, 22.294], [9.047, 8.592, 22.661], [7.214, 5.166, 15.739], [8.369, 9.526, 12.403], [3.797, 1.593, 22.667], [3.762, 3.339, 20.709], [4.56, 3.094, 14.906], [6.282, 6.843, 20.907], [1.36, 5.09, 22.718], [10.418, 8.593, 21.19], [5.173, 5.09, 21.194], [2.507, 5.193, 18.071], [3.663, 4.658, 13.803], [10.057, 8.502, 19.042], [9.003, 10.343, 20.704], [4.956, 5.096, 19.09], [2.436, 8.34, 18.341], [6.607, 8.592, 22.721], [9.415, 9.667, 16.389], [6.129, 1.858, 15.419], [1.354, 1.596, 22.719], [7.955, 4.957, 18.582], [3.605, 6.801, 18.618], [0.082, 3.504, 16.938], [3.801, 5.091, 22.663], [9.047, 1.587, 22.663], [2.445, 9.888, 12.854], [1.079, 10.342, 17.683], [2.294, 4.044, 12.584], [0.001, 6.556, 16.928], [7.893, 3.297, 15.558], [7.16, 1.714, 13.786], [8.857, 8.272, 13.999], [9.898, 1.199, 13.825], [6.184, 3.399, 13.251], [1.321, 1.733, 16.557], [2.153, 1.018, 8.516], [2.992, 7.222, 12.897], [7.142, 6.713, 14.287], [0.911, 8.404, 17.215]]}, "structure_after_r2SCAN": {"cell_angstrom": [10.5, 10.5, 28.0], "elements": "Si O O Si Si Si Si O O Si Si O Si O O O O O O Si O O Si O O O O Si O Si O Si O O O O O O Si O O O Si O Si O Si Si O Si O Si Si O O Si O O O O O O O Si O Si O O O O O O O O O Hf Hf Hf O O O Hf O Hf O Hf O Hf Hf Hf O O O Hf O O Hf Hf O O Hf Hf O O O Hf O O Hf O O Hf O O O O O Hf Hf O O Hf O O Hf O O Hf Hf O O O O O O O O O O O Hf O O O O O Li O Li Li O Li O Dy Li O Dy Li", "tags": "00011000001101010111011001100101111101110100111110001101111001001010101012121222221222212211211211212121112211121121212211221222211121121121112211111111111111", "positions_angstrom": [[0.76, 0.581, 5.973], [4.452, 4.374, 8.138], [8.65, 3.185, 6.862], [3.099, 1.862, 10.935], [9.467, 3.428, 10.401], [4.683, 7.5, 6.672], [5.706, 1.906, 6.065], [0.191, 9.733, 6.679], [2.17, 0.05, 5.32], [8.631, 1.666, 6.272], [6.552, 6.826, 10.729], [5.057, 7.134, 10.248], [9.533, 9.768, 7.822], [5.254, 6.744, 14.065], [4.379, 6.017, 6.059], [1.745, 0.902, 10.292], [1.183, 1.844, 6.898], [9.887, 1.941, 9.923], [4.438, 1.145, 11.607], [8.658, 9.256, 15.021], [5.341, 3.475, 5.8], [5.49, 10.212, 9.642], [7.221, 4.172, 12.177], [3.704, 10.429, 7.575], [3.813, 7.754, 8.028], [4.828, 9.11, 12.023], [7.935, 3.364, 10.948], [9.352, 4.511, 7.465], [2.787, 3.875, 6.162], [3.759, 6.209, 13.98], [4.206, 8.718, 5.682], [2.421, 0.828, 13.53], [10.296, 9.966, 9.225], [1.131, 0.864, 14.468], [8.429, 0.048, 14.025], [6.938, 0.186, 11.803], [7.197, 1.58, 5.522], [7.367, 7.852, 11.68], [3.264, 4.289, 9.319], [6.428, 5.431, 11.519], [8.646, 0.603, 7.515], [3.33, 3.55, 10.765], [1.56, 3.396, 7.109], [2.054, 3.38, 8.654], [3.61, 7.284, 9.586], [0.587, 4.678, 14.104], [9.872, 4.069, 13.246], [3.271, 8.608, 12.099], [2.818, 8.37, 10.502], [7.62, 7.162, 7.821], [9.89, 1.242, 5.279], [4.726, 0.668, 8.605], [5.437, 10.422, 11.306], [2.254, 2.02, 12.384], [8.622, 8.436, 7.818], [0.16, 0.593, 10.366], [7.356, 6.732, 9.331], [3.747, 1.66, 9.352], [8.169, 2.418, 17.182], [9.582, 4.357, 9.061], [0.354, 4.46, 6.83], [10.414, 3.902, 11.646], [4.675, 0.869, 5.345], [4.265, 4.461, 6.514], [10.066, 10.485, 11.73], [3.661, 10.243, 5.95], [2.85, 5.838, 9.571], [8.454, 5.859, 7.236], [8.492, 5.022, 12.918], [5.608, 1.663, 7.682], [5.418, 3.598, 16.727], [6.298, 7.531, 6.934], [10.362, 1.529, 18.79], [6.881, 1.53, 22.49], [4.913, 10.26, 17.036], [5.443, 1.529, 20.964], [6.477, 1.386, 17.174], [10.698, 5.024, 20.96], [6.555, 10.278, 20.677], [9.326, 5.023, 22.428], [4.029, 6.784, 20.484], [10.693, 1.528, 20.961], [9.168, 2.749, 13.803], [5.44, 8.53, 20.969], [4.027, 10.282, 20.481], [8.028, 10.277, 22.062], [9.287, 3.269, 20.476], [6.295, 8.676, 17.272], [8.031, 6.776, 22.062], [8.032, 3.274, 22.06], [2.922, 1.65, 18.208], [2.789, 6.358, 15.27], [4.07, 8.534, 22.442], [1.462, 5.087, 16.084], [7.688, 7.248, 17.705], [9.281, 6.779, 20.477], [3.386, 10.142, 18.385], [9.763, 10.202, 18.157], [1.629, 8.529, 22.489], [10.62, 5.006, 18.925], [2.778, 6.779, 22.066], [6.606, 5.354, 17.272], [6.564, 3.277, 20.668], [7.618, 10.23, 17.757], [7.199, 8.623, 15.379], [3.945, 3.393, 18.181], [1.315, 3.276, 20.669], [6.887, 5.025, 22.489], [9.53, 3.345, 18.324], [5.144, 8.516, 18.929], [3.698, 1.308, 14.397], [2.78, 3.276, 22.063], [5.435, 1.863, 18.798], [5.237, 6.881, 16.912], [1.307, 6.778, 20.676], [2.994, 3.346, 16.068], [1.305, 10.28, 20.675], [9.502, 6.59, 18.329], [2.776, 10.28, 22.066], [9.322, 8.529, 22.432], [7.447, 5.123, 15.527], [8.454, 9.484, 12.298], [4.071, 1.529, 22.438], [4.036, 3.275, 20.48], [4.694, 3.018, 14.766], [6.556, 6.78, 20.678], [1.634, 5.026, 22.489], [10.692, 8.529, 20.962], [5.447, 5.026, 20.965], [2.739, 5.128, 17.905], [3.781, 4.591, 13.653], [10.305, 8.436, 18.825], [9.278, 10.279, 20.475], [5.214, 5.041, 18.866], [2.682, 8.265, 18.109], [6.882, 8.528, 22.492], [9.676, 9.535, 16.202], [6.255, 1.759, 15.228], [1.629, 1.532, 22.49], [8.185, 4.893, 18.371], [3.849, 6.741, 18.398], [0.285, 3.471, 16.728], [4.075, 5.028, 22.434], [9.321, 1.523, 22.434], [2.489, 9.845, 12.796], [1.337, 10.266, 17.51], [2.262, 4.014, 12.614], [0.22, 6.522, 16.715], [8.056, 3.235, 15.376], [7.258, 1.618, 13.631], [9.082, 8.207, 13.797], [10.002, 1.138, 13.721], [6.292, 3.34, 13.153], [1.521, 1.696, 16.466], [2.19, 1.079, 8.511], [3.069, 7.168, 12.787], [7.312, 6.67, 14.086], [1.153, 8.364, 16.968]]}, "notes_on_the_results": {"known_limit": "Where our DFT code holds a lanthanide's 4f shell in the core, it uses pslibrary's PAW files with an added f projector. That projector was set by agreement with VASP, so a repeat in VASP isn't wholly independent. "}, "run_times": ["melt and quench of 2 cells with the learned potential PET-MAD, 64 runs (158 atoms): 2,567 to 4,824 s each on 4 vCPUs (AMD EPYC, Intel Xeon).", "r²SCAN relaxation in our DFT code, 128 runs (158 atoms): 110 to 700 s each on 16 vCPUs (AMD EPYC, Intel Xeon).", "HSE06 single point in our DFT code, 4 runs (158 atoms): 462 to 659 s each on 16 vCPUs (AMD EPYC)."]}